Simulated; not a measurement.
{"film": "amorphous In–Ga–Zn oxide (In:Ga:Zn = 5:1:6)", "defect": "one F in place of an O", "series": "F atoms in place of O in amorphous In–Ga–Zn oxide (In:Ga:Zn = 5:1:6), from site to site", "method": "Plane-wave PAW DFT in our DFT code, at the one k-point (¼, ¼, ¼) and at the film's own fixed lattice. r²SCAN found the structures, with the middle of a smooth cutoff at 330 eV in the searches and then at 540 eV. HSE06, DD-PBE0 and HISS are single points at those structures, at 510 eV. DD-PBE0 has 1/ε∞ = 0.256 of exact exchange, by the film's calculated ε∞, and HISS is a double range-separated hybrid. An even number of electrons was relaxed without spin, and then tested for a lower magnetic state in r²SCAN, but not in the hybrids. \"HSE06, relaxed\" is no single point, but has each structure converged again in HSE06. At each charge DFT relaxed starting structures about the site. Where a first round of those gave a form of the wanted sort, with an even number of electrons, a learned potential proposed more. The lowest form of that sort was taken, which needn't be the lowest in the cell. Where hops were searched, it then settled, step by step, into any lower minimum that it reaches with its charge kept, either over less than 0.2 eV or, if that minimum is no hop away, by a way no higher than its lowest hop. The film wasn't annealed about it. At +1 it's the ion F⁻ at the chosen O's site, or within 2.5 Å of it. At −1, r²SCAN searched for a form that traps two further electrons on metals, of which one lies within 4.2 Å of that site or of the ion. Where there is none, or the level (+1/−1) lies over the conduction edge, it's a shallow donor as far as this search shows, and any such trap is at most metastable. Its starts had the ion at or beside its site, so that form and level are for an ion that has had no time to diffuse away. Parting into a neutral vacancy and a distant ion is often lower, and is estimated apart, where both were calculated. That adds the vacancy's formation energy to that of the added ion that is its cell's lowest in r²SCAN, with no interaction or barrier. Charge 0 wasn't searched, since all three traps of one electron that we tested gave it to the band in a larger cell. A formation energy has the Fermi level at the same method's conduction edge, counts F from ½F₂ and O from ½O₂ at rest, and has Kumagai and Oba's correction for a charge's images. A level (q/q′) is the Fermi level at which those charges' lowest forms tie. Unless they say otherwise, levels are counted from the same method's conduction edge in the perfect cell, with its atoms at rest, so a positive one is in the band. The valence edge is that cell's highest filled level, and a level under it means that the holes would rather be in the band. Two charges' forms may lie at different places, and what is calculated from both then includes the energy of that move. The edges are from a 2×2×2 mesh through Γ. Electrons that spread over more than a quarter of the atoms are the band's, and give no value. Atoms' charges and spins, lengths and harmonic wavenumbers are r²SCAN's, the last with all but the defect's own atoms held. A free energy adds the ideal gases, those atoms' modes and an O₂'s spin states, less the chosen O's three modes for each O of the film that those atoms include or replace, and no other change in the film's vibrations or edges. To see whether the glass itself had relaxed, each of r²SCAN's forms was undone and relaxed, which can miss a gain. A form one hop away wasn't, and may include one. It's the end of a hop that was recorded, and others may end lower. In, Ga and Zn count as bonded to O, F or N within 2.65, 2.35 and 2.5 Å, and to Cl within 0.35 more. Two anions are bonded within 2.1 Å, or 2.3 with Cl. A metal's count of O leaves out an added O₂. Its bond to O is broken or made if it passes that length by 0.15 Å on both sides. Coordinates are in Å from the middle of the defect's anions, or from the O that has most of a lone hole, as are a form's distances to the chosen site and to other forms. The film's change leaves out any atom that is added or taken out, with its bonds.", "film's_making": "The film is modelled by 7 cubic, periodic and stoichiometric cells of 162 atoms, with no surface and no hydrogen of their own. A learned potential cooled each from a melt, at 10 K/ps from 1,900 to 700 K, at no pressure. 1 more of this film's cells was dropped for beginning to crystallise. r²SCAN relaxed the cells to zero pressure, though a cube keeps a shear stress of about 1 GPa, and aged them: it put a vacancy (neutral, and +2) or a proton at each O, or a hydride beside each metal atom, relaxed, undid that and relaxed again, and kept any form that was over 0.04 eV lower with no O–O or metal–metal bond. A wider search can still find lower ones. A sputtered or ALD film isn't made so, and its structure may differ.", "known_errors": "At 30 sites of ten such defects in three compositions, r²SCAN's search was repeated with up to twice the starts and other random shakes. Of their 55 forms, 51 kept their energy within 0.05 eV. The other four differed by 0.3 to 0.5 eV (20 to 35% of r²SCAN's mean gap), two each way, so a search can miss a lower form. The two that fell were among the five traps beside F or Cl, so the level (+1/−1) may well be too high, there by 0.15 eV. In cells four times as large, relaxed again in r²SCAN at the lower cutoff and with no new search, 55 formation energies moved by 0.13 eV, and 39 levels by 0.12 (root mean squares; both about 9% of that gap). Those of charged added O, of two holes and of two trapped electrons moved by up to 0.5. At the same structures, 16 r²SCAN levels differed in VASP by 0.04 eV, and 47 formation energies by 0.08 (root mean squares; 3 and 6% of that gap). From each method's conduction edge, 27 two-electron levels of added O, and of N, F or Cl in an O's place, lay on average 0.60 eV higher in r²SCAN than in the RPA with G₀W₀'s edge, and 0.42 higher in HSE06 (20 and 14% of G₀W₀'s gap). DD-PBE0's and HISS's differed from the RPA's by 2 and 4% of it (root mean squares).", "lab_check": "No energy or level of this defect in an amorphous film was compared with a measurement, so those and their trends with composition are unchecked. In crystals, the enthalpies of making ZnF₂ and GaF₃ from their metals' oxides and F₂, with O₂ given off, were compared with measured ones, at 298 K and with r²SCAN's harmonic modes. HSE06's were 2.5% off (0.05 eV for each F; a root mean square), within our bar of 0.2 eV, r²SCAN's and DD-PBE0's 3%, and HISS's 6%. In crystalline In₂O₃ and ZnO, r²SCAN's search found no form that traps further electrons. That agrees with measured films of In₂O₃ and (Mg,Zn)O, in which F is a shallow donor, though most of their F gives no carrier. HSE06's gap of amorphous InGaZnO₄ is 21% under measured ones, and DD-PBE0's and HISS's are 8 to 9% over.", "cell": {"atoms": "In30 Ga6 Zn36 O90", "side_Å": 12.78, "film's_density_g/cm³": 6.14}, "site": "cell 5, site 76 (Zn4), an O that was chosen at random, apart from its cell's others", "that_O_in_the_perfect_film": {"its_metals_(and_how_many_O_each_has)": "Zn at 1.91 Å (4 O), Zn at 1.93 Å (4 O), Zn at 1.94 Å (4 O), Zn at 1.98 Å (4 O)", "Bader_charge_e": -1.28, "electron's_potential_energy_over_the_mean_at_O_eV": -0.13, "atoms_within_3.5_Å_of_it_xyz": "O 0.00 0.00 0.00; Zn -0.38 1.78 -0.59; Zn -1.56 -0.71 0.90; Zn 1.60 -0.12 1.10; Zn 0.34 -1.08 -1.63; O 2.23 -1.79 0.17; O -0.71 -1.90 2.15; O 2.04 1.98 0.99; O -2.78 -1.20 -0.59; O -1.02 -0.38 -2.94; O 1.00 2.32 -1.85; O -2.27 1.98 -1.33; O 1.88 -0.36 -2.68; O -2.99 0.56 1.32; O -0.83 3.13 0.79; O -0.10 -2.98 -1.64"}, "cell's_gap_eV": {"r²SCAN": 1.11, "HSE06": 2.16, "DD-PBE0": 2.91, "HISS": 3.03, "HSE06, relaxed": 2.22}, "calculated_static_permittivity_in_the_correction": 13.6, "charges": [{"charge": "+1", "starting_structures": "23", "it_is": "a fluoride ion", "its_anions": [{"atom": "F", "its_metals_(and_how_many_O_each_has)": "Zn at 1.98 Å (3 O), Zn at 2.03 Å (3 O), Zn at 2.06 Å (3 O)", "Bader_charge_e": -0.8}], "from_the_chosen_site_Å": 0.46, "film's_change": {"furthest_move": "O by 0.65 Å", "move_over_0.5_Å": "2 O", "bonds_broken": "1 In–O and 1 Zn–O", "bonds_made": "1 Ga–O and 1 Zn–O"}, "atoms_within_3.5_Å_xyz": "F 0.00 0.00 0.00; Zn -0.31 1.63 -1.08; Zn -1.58 -1.00 0.78; Zn 1.89 -0.29 0.78; Zn 0.71 -1.42 -1.99; O 1.96 -1.86 -0.44; O -0.49 -2.14 1.80; O 2.22 1.73 0.66; O -0.70 -0.35 -2.90; O -0.66 2.93 0.41; O -2.89 0.37 1.00; O -2.61 -1.46 -0.82; O 1.19 2.09 -2.18; Zn -2.05 2.03 1.55; O -2.17 1.84 -1.66; O 1.77 -0.52 2.82", "its_own_atoms'_wavenumbers_cm⁻¹": [390, 348, 152], "formation_energy_eV": {"r²SCAN": -1.25, "HSE06": -1.01, "DD-PBE0": -0.68, "HISS": -0.6, "HSE06, relaxed": -0.96}, "of_which_the_images'_correction_in_r²SCAN_eV": 0.1, "to_add_for_a_free_energy_eV": {"against": "1 bar of F₂ and 0.2 bar of O₂", "100 °C": -0.08}}, {"charge": "−1", "starting_structures": "37, of which 26 shared their charge with a band, or had no bond to hold it", "it_is": "a fluoride ion, with two electrons trapped near it", "its_anions": [{"atom": "F", "its_metals_(and_how_many_O_each_has)": "Zn at 1.99 Å (3 O), Zn at 2.04 Å (3 O), Zn at 2.11 Å (4 O), Zn at 2.41 Å (4 O)", "Bader_charge_e": -0.8}], "trapped_electrons": {"of_the_highest_filled_level": "In with 4 O has 19% (and gains 0.66 e), In with 5 O has 9% (and gains 0.21 e)", "closest_of_those_metals": "In–In at 2.98 Å, against 3.48 in the perfect film"}, "from_the_chosen_site_Å": 0.37, "film's_change": {"furthest_move": "O by 1.56 Å", "move_over_0.5_Å": "5 O", "bonds_broken": "3 In–O and 3 Zn–O", "bonds_made": "1 Ga–O and 4 Zn–O"}, "atoms_within_3.5_Å_xyz": "F 0.00 0.00 0.00; Zn -0.43 1.65 -1.03; Zn -1.58 -0.97 0.84; Zn 1.86 -0.28 0.96; Zn 0.61 -1.42 -1.85; O 1.83 -1.98 -0.38; O -0.59 -2.12 1.93; O -0.78 -0.33 -2.82; O 1.42 1.49 2.11; O -2.65 -1.44 -0.74; O -0.80 2.98 0.43; O -2.92 0.39 1.06; O 1.03 2.16 -2.12; O 3.26 0.38 -0.34; O -2.27 1.86 -1.62; Zn -2.11 2.07 1.61", "its_own_atoms'_wavenumbers_cm⁻¹": [373, 318, 187], "trapped_electrons'_Kohn–Sham_level_from_the_conduction_edge_eV": {"r²SCAN": 0.28, "HSE06": -0.12, "DD-PBE0": -0.78, "HISS": -0.45, "HSE06, relaxed": -0.36}, "formation_energy_eV": {"r²SCAN": 0.24, "HSE06": 0.11, "DD-PBE0": -0.2, "HISS": -0.06, "HSE06, relaxed": 0.04}, "of_which_the_images'_correction_in_r²SCAN_eV": 0.1, "to_add_for_a_free_energy_eV": {"against": "1 bar of F₂ and 0.2 bar of O₂", "100 °C": -0.08}}], "between_the_charges'_forms_in_r²SCAN_Å": {"+1 and −1": 0.1}, "levels_from_the_conduction_edge_eV": {"(+1/−1)": {"r²SCAN": 0.74, "HSE06": 0.56, "DD-PBE0": 0.24, "HISS": 0.27, "HSE06, relaxed": 0.5}}, "stablest_of_these_charges_at_the_conduction_edge,_before_any_hop": {"r²SCAN": "+1", "HSE06": "+1", "DD-PBE0": "+1", "HISS": "+1", "HSE06, relaxed": "+1"}, "those_methods_agree_on_it": true, "formation_energy_of_this_site's_bare_vacancy,_before_any_settling_elsewhere,_by_charge_eV": {"+2": {"r²SCAN": 3.21, "HSE06": 3.57, "DD-PBE0": 4.27, "HISS": 4.98, "HSE06, relaxed": 3.62}, "0": {"r²SCAN": 3.51, "HSE06": 3.39, "DD-PBE0": 3.42, "HISS": 3.93, "HSE06, relaxed": 3.38}}, "energy_of_filling_it_from_½F₂,_with_electrons_at_the_conduction_edge_eV": {"from charge 0 to +1": {"r²SCAN": -4.76, "HSE06": -4.39, "DD-PBE0": -4.09, "HISS": -4.53, "HSE06, relaxed": -4.34}, "from charge +2 to +1": {"r²SCAN": -4.46, "HSE06": -4.57, "DD-PBE0": -4.94, "HISS": -5.58, "HSE06, relaxed": -4.58}}, "if_it_parts_into_that_vacancy_and_a_distant_ion": {"added_ions_compared_in_this_cell": 2, "formation_energy_of_the_lowest_at_−1_eV": {"r²SCAN": -3.3, "HSE06": -3.41, "DD-PBE0": -3.76, "HISS": -4.28, "HSE06, relaxed": -3.44}, "its_sum_with_the_neutral_vacancy's_eV": {"r²SCAN": 0.2, "HSE06": -0.02, "DD-PBE0": -0.35, "HISS": -0.35, "HSE06, relaxed": -0.06}, "that_sum_over_the_searched_form_at_−1_eV": {"r²SCAN": -0.03, "HSE06": -0.13, "DD-PBE0": -0.15, "HISS": -0.29, "HSE06, relaxed": -0.1}, "level_(+1/−1)_with_that_sum,_from_the_conduction_edge_eV": {"r²SCAN": 0.73, "HSE06": 0.49, "DD-PBE0": 0.16, "HISS": 0.12, "HSE06, relaxed": 0.45}}, "notes": ["At charge −1, in r²SCAN and HSE06, the highest filled level lies over the conduction edge or within 0.3 eV of it, so in a larger cell the band may take its electrons.", "In r²SCAN, HSE06, DD-PBE0, HISS and relaxed HSE06 it's a shallow donor here, unless the ion can leave its site behind, and this form at −1 is at most metastable."], "note_on_the_runs": "A run of rough relaxations has up to four, with the time of all and the steps of the longest.", "run_times": ["rough r²SCAN relaxations of a search, in our DFT code, 26 runs (162 atoms): 79 to 2,392 s each on 4 vCPUs (AMD EPYC, Intel Xeon).", "relaxations with a learned potential, and not DFT (162 atoms): 6 s on one shared H100.", "r²SCAN relaxation and single point, in our DFT code, 4 runs (162 atoms): 176 to 321 s each on 8 vCPUs (AMD EPYC, AMD EPYC 9755, Intel Xeon).", "single points in HSE06, DD-PBE0, HISS, with the search for lower states, in our DFT code, 2 runs (162 atoms): 38 to 39 s each on one H100.", "HSE06 relaxation and single point, in our DFT code, 2 runs (162 atoms): 22 to 33 s each on one H100.", "r²SCAN force constants by finite differences, in our DFT code, 3 runs (162 atoms): 169 to 206 s each on 8 vCPUs (AMD EPYC).", "the molecule F₂ in each method, with its modes, in our DFT code (2 atoms): 209 s on 8 vCPUs (AMD EPYC 9755).", "the molecule O₂ in each method, in our DFT code (2 atoms): 66 s on one H200.", "rough r²SCAN relaxations of a search, in our DFT code (162 atoms): 46 s on 8 vCPUs (AMD EPYC).", "r²SCAN relaxation and single point, in our DFT code (162 atoms): 17 s on one H200.", "single points in HSE06, DD-PBE0, HISS, with the search for lower states, in our DFT code (162 atoms): 48 s on one H200.", "HSE06 relaxation and single point, in our DFT code (162 atoms): 26 s on one H200.", "single points in r²SCAN, HSE06, DD-PBE0, HISS, with the search for lower states, in our DFT code (162 atoms): 128 s on one H200.", "single points in HSE06, with the search for lower states, in our DFT code (162 atoms): 34 s on one H200."]}